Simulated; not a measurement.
{"formula": "MnZnB", "space_group": "Cmcm", "property": "magnetic ground state among collinear orders", "method": {"name": "r²SCAN", "program": "dft", "known_error": "On metals of V to Ni other than oxides and halides in our tests, it told rightly whether a magnet has a net moment or is an antiferromagnet in 82 of 96, made strong magnets' net moments 14% too large on average, and gave moments to 13 of 22 that have no magnetic order. Its competing phases and elements may have used any of our builds. Put on one zero, their energies agreed within 0.13 meV per atom in nine of ten, but about one magnetic run in fifty ended in another state."}, "notes": ["The moments are spins alone, and a site's is that within a sphere whose radius is about 0.4 of its atom's shortest bond.", "Plain r²SCAN's moments in the antiferromagnetic metals that we tested were about right where the measured ones are large, but 1 to 2 μB too high where those are about 2 μB or less. Plain r²SCAN also gives moments, small or large, to many metals that have no magnetic order."], "caution": "Some of these results are doubtful; see the notes after them.", "structure": {"cell": {"a": 3.038, "b": 13.952, "c": 2.994}, "sites": [["Mn", "4c", 0, 0.0818, 0.25], ["Zn", "4c", 0, 0.3022, 0.25], ["B", "4c", 0, 0.4663, 0.25]], "relaxed_in": "r²SCAN", "starting_structure": "a calculated one from the Alexandria database"}, "values": {"magnetic_order": "antiferromagnetic", "kind_of_order_is_decided_in_this_method": true, "net_moment_μB_per_formula_unit": 0.0, "site_moments_μB": {"Mn": [2.89, -2.89]}, "list_of_orders": [{"order": "the ground state's order (spins opposed in none of the Mn–Mn pairs at 2.72 Å, none at 2.94 Å, all at 2.97 Å, half at 5.34 Å and half at 7.36 Å)", "energy_meV_per_magnetic_atom": -90}, {"order": "spins opposed in none of the Mn–Mn pairs at 2.72 Å, none at 2.94 Å, none at 2.97 Å, all at 5.34 Å and all at 7.36 Å", "energy_meV_per_magnetic_atom": -68}, {"order": "spins opposed in all of the Mn–Mn pairs at 2.72 Å, none at 2.94 Å, none at 2.97 Å, all at 5.34 Å and none at 7.36 Å", "energy_meV_per_magnetic_atom": -49}, {"order": "spins opposed in half of the Mn–Mn pairs at 2.72 Å, all at 2.94 Å, none at 2.97 Å, half at 5.34 Å and all at 7.36 Å", "energy_meV_per_magnetic_atom": -26}, {"order": "parallel spins", "energy_meV_per_magnetic_atom": 0}]}, "ground_state": {"method": "r²SCAN", "program": "dft", "energy_above_hull_meV_per_atom": 93}, "notes_on_the_results": {"notes": ["By their coarse meshes of k-points, the list's energies can be several meV off.", "Spins are parallel out to 2.99 Å, and opposed in all of the Mn–Mn pairs at 3.04 Å and in all at 4.08 Å. The spins form alternating (110) layers, 3.0 Å apart.", "This is the lowest state found from 16 collinear starts. The list's distances and energies, per Mn, are from rougher runs with fewer k-points, on the structure relaxed from parallel spins. With the two compared states relaxed and with the full k-points, this state lies 111 meV per Mn below parallel spins. The list leaves out further states, from −12.8 up."]}}